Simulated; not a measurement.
{"formula": "LiSr2(CN2)Br3", "space_group": "Fd-3m", "property": "elastic stiffness", "method": {"name": "r²SCAN, from the stresses under strains of about 1% with the atoms relaxed, at 0 K", "program": "dft", "known_error": "In our tests of r²SCAN on semiconductors and insulators without moments, the bulk modulus was typically 6% from the measured one (167 crystals), and the shear modulus 4%, mostly too high (57)."}, "notes": ["The constants are the independent ones, in Voigt's notation.", "The first three moduli are a polycrystal's, as Hill's means of Reuss's and Voigt's bounds, and they give the sound speeds and the Debye temperature. The hydrostatic bulk modulus is a single crystal's, in the limit of zero pressure. The minimum conductivity is Cahill's estimate of what vibrations alone would carry in the same solid fully disordered, at high temperature, and isn't the crystal's.", "An elastically stable crystal can still have unstable vibrations.", "The remaining notes are on the crystal's structure and ground state.", "The gap in r²SCAN is typically 20 to 30% too narrow, by our tests."], "structure": {"origin_choice": 2, "cell": {"a": 14.632}, "sites": [["Li", "16c", 0, 0, 0], ["Sr", "32e", 0.2783, 0.2783, 0.2783], ["C", "16d", 0.5, 0.5, 0.5], ["N", "32e", 0.4517, 0.4517, 0.4517], ["Br", "48f", 0.3211, 0.125, 0.125]], "relaxed_in": "r²SCAN", "starting_structure": "a calculated one from the Materials Project"}, "values": {"bulk_modulus_GPa": 40.7, "shear_modulus_GPa": 15.8, "young_modulus_GPa": 42.0, "poisson_ratio": 0.33, "elastically_stable": true, "elastic_constants_GPa": {"C11": 70.7, "C12": 25.7, "C44": 12.4}, "density_g_per_cm3": 3.92, "hydrostatic_bulk_modulus_GPa": 40.7, "bulk_modulus_bounds_GPa": [40.7, 40.7], "shear_modulus_bounds_GPa": [15.2, 16.4], "universal_anisotropy_index": 0.42, "bulk_over_shear_modulus": 2.58, "young_moduli_along_x_y_z_GPa": [57.0, 57.0, 57.0], "linear_compressibilities_along_x_y_z_per_TPa": [8.19, 8.19, 8.19], "longitudinal_sound_speed_km_per_s": 3.97, "transverse_sound_speed_km_per_s": 2.01, "mean_sound_speed_km_per_s": 2.25, "debye_temperature_K": 240, "minimum_lattice_thermal_conductivity_W_per_m_K": 0.57}, "ground_state": {"method": "r²SCAN", "program": "dft", "energy_above_hull_meV_per_atom": 0, "magnetic_order": "none"}, "run_times": {"this_property": ["r²SCAN relaxation in a fixed cell for the elastic constants, 3 runs (36 atoms, 3×3×3 k-mesh): from 9 s (2 steps) to 26 s (4 steps) on 16 vCPUs (AMD EPYC), summing to 54 s."]}}